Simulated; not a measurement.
{"formula": "Na5Pr4Ge4O16F", "space_group": "I-4", "property": "lattice thermal conductivity", "of": {"temperature_K": 300}, "method": {"name": "the phonons' Boltzmann equation with three-phonon, four-phonon and isotope scattering, and wave-like tunnelling between branches, on forces from r²SCAN", "program": "Our DFT code, phono3py 4.13 and FourPhonon 1.3, with our own scripts for the force constants", "known_error": "In our test of r²SCAN near 300 K on 7 crystals with such strongly damped phonons, it was typically a factor of 1.4 from the measured value, and mostly too low."}, "notes": ["The crystal is taken as perfectly ordered, and any mixing of its elements on one kind of site, as in a solid solution, would usually lower the conductivity, and greatly if their masses differ widely.", "The conductivity is a mean over directions, for the perfect lattice as it is at 0 K, whether or not that survives to this temperature.", "The force constants were fitted to the forces in 70 randomly displaced supercells, with Born charges found by perturbation theory in our DFT code with r²SCAN.", "The strongest bonds set the cubic forces' share, which says little of a loosely held atom.", "The carriers' medians are weighted by the heat that each mode carries, and that of the free path needn't be the product of the other two. These medians follow whichever modes still carry the heat, so more scattering can raise them.", "Branches are counted from the lowest at each wavevector.", "The phonons' mesh has 162 wavevectors, and a listed mode's share of the heat is that of all its equivalent wavevectors together. The modes nearest Γ also stand for the longer waves that the mesh misses, so their shares, and those of the lowest frequencies, depend on the mesh. The four-phonon rates are sampled at random, so the lifetime and share of a mode that is scattered mostly that way can be far off.", "Tunnelling between branches is in the conductivity, and is left out of the shares of the heat and of the medians.", "The 4f levels of Pr, which scatter phonons and hold heat in a real crystal, are left out.", "An element's sites are numbered in the order in which the structure lists them.", "Wavevectors q are in the reciprocal axes of the conventional cell.", "Our tests of these vibrations against measurement had no crystal with a partly filled 4f shell in the core.", "The remaining notes are on the crystal's structure and ground state.", "Pr is calculated as trivalent, with its 4f electrons held in the core, so their moment and levels are left out. Its PAW file is pslibrary's, regenerated with an added f projector that was set by agreement with VASP.", "Pr's filled 4f level can really lie above the anions' bands, and narrow the gap greatly.", "The gap in r²SCAN is usually too narrow, unless a real 4f level lies inside it."], "caution": "Some of these results are doubtful; see the notes after them.", "structure": {"cell": {"a": 12.128, "c": 5.711}, "sites": [["Na", "2a", 0, 0, 0], ["Na", "8g", 0.0868, 0.3953, 0.4741], ["Pr", "8g", 0.116, 0.8177, 0.4743], ["Ge", "8g", 0.1018, 0.248, 0.9895], ["O", "8g", 0.0351, 0.2195, 0.7236], ["O", "8g", 0.0458, 0.1723, 0.2205], ["O", "8g", 0.1061, 0.3902, 0.0445], ["O", "8g", 0.2039, 0.7618, 0.0748], ["F", "2b", 0, 0, 0.5]], "relaxed_in": "r²SCAN", "starting_structure": "a calculated one from the Materials Project"}, "values": {"conductivity_W_per_m_K": 1.2, "conductivity_by_axis_W_per_m_K": {"a": 1.1, "b": 1.1, "c": 1.5}, "isotopically_pure_conductivity_W_per_m_K": 1.2, "conductivity_in_100_nm_grains_W_per_m_K": 1.1, "conductivity_by_axis_within_one_100_nm_grain_W_per_m_K": {"a": 0.95, "b": 0.95, "c": 1.3}, "frequency_below_which_heat_is_carried_in_100_nm_grains_cm-1": {"50%": 45, "90%": 224}, "percent_of_heat_by_the_lowest_three_branches_in_100_nm_grains": 66, "lattice_thermal_diffusivity_mm2_per_s": 0.51, "isochoric_heat_capacity_MJ_per_m3_K": 2.37, "heat_carriers": {"median_free_path_nm": 14, "median_speed_km_per_s": 2.6, "median_lifetime_ps": 5.2, "percent_of_heat_capacity_that_carries_half_the_heat": 0.39}, "frequency_below_which_heat_is_carried_cm-1": {"50%": 39, "90%": 196}, "percent_of_heat_by_frequency_cm-1": {"0 to 50": 64, "50 to 100": 20, "100 to 150": 4, "150 to 200": 2, "200 to 250": 3, "250 to 300": 1, "300 to 350": 0, "350 to 400": 1, "400 to 450": 1, "over 450": 4}, "percent_of_heat_by_branch": {"1": 24, "2": 40, "3": 8, "4": 6, "5": 1, "6": 1, "7 to 90": 19}, "modes_that_carry_the_most_heat": [{"branch": 2, "at": "q = (1/3, 0, 0)", "equivalent_wavevectors": 4, "frequency_cm-1": 26, "speed_km_per_s": 2.6, "lifetime_ps": 20, "percent_of_heat": 9.6}, {"branch": 2, "at": "q = (1/3, 0, 1/9)", "equivalent_wavevectors": 8, "frequency_cm-1": 32, "speed_km_per_s": 2.8, "lifetime_ps": 8.3, "percent_of_heat": 7.2}, {"branch": 2, "at": "q = (0, 0, 1/9)", "equivalent_wavevectors": 2, "frequency_cm-1": 19, "speed_km_per_s": 2.9, "lifetime_ps": 36, "percent_of_heat": 6.5}, {"branch": 1, "at": "q = (0, 0, 1/9)", "equivalent_wavevectors": 2, "frequency_cm-1": 19, "speed_km_per_s": 2.9, "lifetime_ps": 36, "percent_of_heat": 6.5}, {"branch": 1, "at": "q = (1/3, 0, 1/9)", "equivalent_wavevectors": 8, "frequency_cm-1": 29, "speed_km_per_s": 2.5, "lifetime_ps": 6.5, "percent_of_heat": 4.6}, {"branch": 1, "at": "q = (1/3, 0, 0)", "equivalent_wavevectors": 4, "frequency_cm-1": 24, "speed_km_per_s": 2.6, "lifetime_ps": 7.5, "percent_of_heat": 3.7}, {"branch": 2, "at": "q = (1/3, 1/3, 1/9)", "equivalent_wavevectors": 8, "frequency_cm-1": 40, "speed_km_per_s": 2.6, "lifetime_ps": 5.4, "percent_of_heat": 3.5}, {"branch": 3, "at": "q = (0, 0, 1/9)", "equivalent_wavevectors": 2, "frequency_cm-1": 35, "speed_km_per_s": 5.1, "lifetime_ps": 5.9, "percent_of_heat": 3.3}], "heat_capacity_weighted_anharmonic_linewidth_percent_of_frequency": 4.9, "cubic_forces_at_classical_thermal_displacements_percent_of_harmonic": 17, "four_phonon_percent_of_heat_carrying_phonons_scattering": 15, "tunnelling_percent_of_conductivity": 40}, "ground_state": {"method": "r²SCAN", "program": "our DFT code", "energy_above_hull_meV_per_atom": 3, "magnetic_order_without_4f_moments": "none"}, "notes_on_the_results": {"notes": ["The conductivity would be 13% higher without four-phonon scattering, and unchanged in the relaxation-time approximation.", "Our own correction for the longest sound waves, which phono3py's mesh samples poorly, gives 11% of the conductivity.", "The grains' walls are taken to scatter every phonon. The conductivity in grains includes 0.49 W/(m K) of tunnelling, which was calculated again with the walls' scattering added to the modes' widths. The values by axis within one grain include tunnelling.", "Tunnelling isn't calculated again for the mean values without four-phonon scattering and with one isotope of each element, but is held at 0.49 W/(m K).", "By the fitted force constants, the lowest optical mode at Γ is 49 cm⁻¹, with 52% of its kinetic energy on Na (51% on Na1), 17% on O, 11% on Pr and 11% on Ge; and the lowest mode of the waves that double the cell, at q = (1/2, 1/2, 0), is 41 cm⁻¹, moving the atoms mostly perpendicular to c, with 49% of its kinetic energy on Pr, 23% on O and 22% on Ge. A mode can be low because its atoms are heavy, so these shares needn't show which atom is held most loosely.", "At 300 K its phonons are strongly damped. Heat then also shifts their frequencies, which is left out, and can change the value by a third or more.", "A separate calculation of its harmonic spectrum, by frozen waves, found no imaginary mode at its own wavevectors."]}, "run_times": {"this_property": ["Drawing of randomly displaced supercells: 3 s on 4 vCPUs (AMD EPYC).", "Our DFT code, r²SCAN single point, 72 runs: from 8 s (90 atoms, 4 k-points) to 31 s (150 atoms, 4 k-points) on 16 vCPUs, summing to 19 min.", "Our DFT code, r²SCAN single point, 2 runs (90 atoms, 1 k-point): 26 to 29 s each on 4 vCPUs (Intel Xeon).", "Our DFT code, r²SCAN DFPT permittivity and Born charges with their ground state (30 atoms, 24 k-points, 24-point k-mesh for the field's response in a reduced basis): 3.0 min on 16 vCPUs (AMD EPYC).", "phono3py and FourPhonon, phonon Boltzmann transport with three-phonon scattering and randomly sampled four-phonon processes, after a fit of force constants to given forces (30 atoms, 162 three-phonon q-points): 8.0 min on 16 vCPUs (AMD EPYC).", "Together these used 8.1 vCPU-hours."]}}